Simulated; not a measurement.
{"formula": "WCo3", "space_group": "P6_3/mmc", "property": "dilute substitutional solute", "of": {"solute": "Si"}, "method": {"name": "r²SCAN supercell, relaxed in a fixed cell and corrected for its strain", "program": "dft", "known_error": "In pure non-magnetic metals, plain r²SCAN missed 22 measured heats of solution by 0.13 eV on average and up to 0.5, 32 changes of volume by 0.6 Å³ and up to 3.8, with transition metals' the worst, and 18 bindings with a vacancy by 0.07 eV and up to 0.2, and all three heats at saturation were 0.3 to 0.7 eV too high; no compound was checked; no magnet was checked in this functional."}, "notes": ["One atom of Si took the place of one of Co or W in an antiferromagnetic supercell of 64 atoms that repeats every 9.7 Å, and the atoms were relaxed in the fixed cell. Each of three unlike sites was calculated.", "The values leave out spin–orbit coupling.", "The remaining notes are on the crystal's structure and ground state.", "r²SCAN puts the magnetic metals Cr, Fe and Co too low in energy beside many of their compounds, so one that has been made can seem unstable, most of all where that element is among its competing phases.", "A non-collinear magnetic order, of which none was calculated, may be lower.", "r²SCAN can give a metal moments that are too large, or that the real one lacks, and can choose the wrong order."], "caution": "The crystal's structure or ground state is in some doubt; see the notes after the results.", "values": {"replaces": "Co", "heat_of_solution_from_its_element_eV": -0.72, "chemical_potential_of_the_replaced_atom_for_that_heat_from_its_element_eV": 0.0, "heat_of_solution_at_saturation_eV": 0.44, "change_of_volume_Å3_per_solute_atom": 0.5}, "structure": {"cell": {"a": 5.071, "c": 4.131}, "sites": [["W", "2c", "1/3", "2/3", 0.25], ["Co", "6h", 0.8373, 0.6746, 0.25]], "relaxed_in": "r²SCAN", "starting_structure": "a measured one from the Crystallography Open Database"}, "ground_state": {"method": "r²SCAN", "program": "dft", "energy_above_hull_meV_per_atom": 88, "magnetic_order": "antiferromagnetic"}, "notes_on_the_results": {"notes": ["Its heat of solution on Co is −0.72 eV, counted from Si (space group Fd-3m), so dissolving it gives off heat. By these energies the host lies above a mixture of other phases, and so can't grow in equilibrium. The conditions that those would set stand in for its growth, with a chemical potential, counted from the element at 0 K, of 0.00 eV for Co. The heat would be −0.71 eV on Co and −0.25 eV on W. At saturation the heat on Co is 0.44 eV, with chemical potentials, counted from the elements at 0 K, of −1.16 eV for Si and 0.00 eV for Co, in equilibrium with elemental Co, elemental W and solid WCoSi from our own calculations. That heat depends on how stable solid WCoSi really is, for which only a predicted structure was used. The higher the heat at saturation, the less dissolves. The host lies 88 meV per atom above its competing phases of other formulas, and is taken as level with them for the chemical potentials, which is a convention: setting them by the host and some of those phases could move a heat by many times that much.", "With the Si on Co, relaxing moves the nearest atoms: 8 Co by between 0.06 Å inwards and 0.04 Å outwards; 4 W by 0.07 Å outwards. The Si ends 0.16 Å off the site, and as nearest neighbours has 8 Co at 2.36 to 2.68 Å and 4 W at 2.62 to 2.72 Å. By the cell's stress and the host's bulk modulus, each atom of Si would swell the crystal by 0.5 Å³, or 5% of a mean atom's volume. The Si itself has next to no moment. The cell has a net moment of 1.76 μB.", "On Co the Si would change the volume by +1.0 Å³, and has 8 Co at 2.36 to 2.72 Å and 4 W at 2.59 to 2.72 Å. On W it would change the volume by −3.2 Å³, and has 12 Co at 2.52 Å.", "No site between the atoms was calculated. Each cell was relaxed again after the Si had been pushed 0.3 Å off its place, so that no symmetry could hold it. That gained no more than 0.02 eV. A lower form may still have been missed. Zero-point motion and the entropy of vibrations are left out.", "The remaining notes are on the crystal's structure and ground state.", "In its magnetic order, a distortion strains the crystal by up to 0.6% and shifts atoms by up to 0.01 Å, which is averaged out in the structure that is given."]}, "run_times": {"this_property": ["Choice of a supercell: 3 s on 16 vCPUs (AMD EPYC).", "r²SCAN single point, 3 runs (16 atoms, 864 k-points, spin-polarised): 26 to 31 s each on 16 vCPUs (AMD EPYC), summing to 86 s.", "r²SCAN single point, 3 runs (64 atoms, 6×6×6 k-mesh, spin-polarised): 5.0 to 6.8 min each on 32 vCPUs (AMD EPYC), summing to 18 min.", "r²SCAN relaxation in a fixed cell, 9 runs (64 atoms, 3×3×3 k-mesh, spin-polarised): from 2.9 min (5 steps) to 7.0 min (6 steps) on 16 vCPUs (AMD EPYC), summing to 39 min.", "Together these used 20 vCPU-hours.", "Its runs, timed or not, include those on the perfect crystal, but not any shared ones behind its elements' energies and its competing phases."]}}